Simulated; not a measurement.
{"formula": "Tl2PbThSe4", "space_group": "P2/m", "property": "spin–orbit splittings at the band edges", "method": {"name": "r²SCAN with spin–orbit coupling", "program": "dft", "known_error": "In our tests on 11 semiconductors with no atom heavier than tellurium, r²SCAN's split-off energies were typically 5% under the measured ones (in Carrier and Wei, arXiv:cond-mat/0403409), while its gaps are usually too narrow, and its spin splittings have had only one test against measurement (Sakano et al., arXiv:1205.3005)."}, "notes": ["The bands, and so the gap, were made self-consistent with spin–orbit coupling, with no atom moved.", "The crystal has an inversion, which with time reversal keeps every level twofold, so no band's spins are split.", "Coordinates of k are in the reciprocal axes of the conventional cell.", "The remaining notes are on the crystal's structure and ground state.", "Without spin–orbit coupling, the gap in r²SCAN+rVV10 of a compound of Pb, Bi or Po can be far wider than the real one, as it is in PbTe and Bi₂Te₃.", "With spin–orbit coupling a gap in r²SCAN+rVV10 is usually too narrow, so it needn't be nearer the real one than the gap without."], "structure": {"cell": {"a": 7.525, "b": 4.34, "c": 7.965, "beta": 107.95}, "sites": [["Tl", "1a", 0, 0, 0], ["Tl", "1e", 0.5, 0.5, 0], ["Pb", "1f", 0, 0.5, 0.5], ["Th", "1g", 0.5, 0, 0.5], ["Se", "2m", 0.2565, 0, 0.7173], ["Se", "2n", 0.2753, 0.5, 0.2865]], "relaxed_in": "r²SCAN+rVV10", "starting_structure": "a calculated one from the Alexandria database"}, "values": {"r²SCAN_gap_without_the_coupling_eV": 1.37, "r²SCAN_gap_with_the_coupling_eV": 0.99, "valence_top_at": "zone-boundary point k = (0.5, 0, −0.5)", "conduction_bottom_at": "zone-boundary point k = (0.5, 0.5, −0.5)", "valence_spin_splitting_meV": 0, "valence_spin_splitting_coefficient_α_eV_Å": 0, "conduction_spin_splitting_meV": 0, "conduction_spin_splitting_coefficient_α_eV_Å": 0}, "ground_state": {"method": "r²SCAN+rVV10", "program": "dft", "energy_above_hull_meV_per_atom": 7, "magnetic_order": "none"}, "notes_on_the_results": {"notes": ["Without the coupling, the conduction edge at the zone-boundary point k = (0.5, 0.5, −0.5) has three levels within 821 meV. With it, the second pair of levels there lies 465 meV higher than the first, and the third 1.12 eV higher. The closest fit to one threefold level has a split-off energy of 573 meV. That doesn't count as a value, since they may be unrelated f levels of Th.", "Without the coupling, the valence edge isn't a threefold level that lies clear of the other bands, so it gets no split-off energy."]}, "run_times": {"this_property": ["r²SCAN single point, 2 runs (8 atoms): 13 s (36 k-points) and 31 s (168 k-points) on 4 vCPUs (Intel Xeon).", "r²SCAN single point with band energies, 3 runs (8 atoms, 36 k-points): from 13 s (bands at 20 k-points) to 28 s (bands at 109 k-points) on 4 vCPUs (Intel Xeon), summing to 62 s.", "r²SCAN+SOC single point with band energies (8 atoms, 36 k-points, with a search for the band edges over many further k-points): 12 s on 16 vCPUs (AMD EPYC).", "Together these used 10 vCPU-minutes."]}}